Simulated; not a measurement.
{"formula": "YbRu3B2", "space_group": "P6/mmm", "property": "surface energy and work function", "of": {"face": "(1 0 -1 0)", "terminations": ["B, with 2 Ru at 0.79 Å beneath it as cut", "YbRu, with B at 1.58 Å beneath it as cut"]}, "method": {"name": "r²SCAN on a slab", "program": "dft", "known_error": "In our r²SCAN tests on four faces of Fe and Ni, work functions were 0.25 to 1.0 eV too low, and Fe's mean surface energy matched measurement; other magnets' are untested."}, "notes": ["The slab was started in the crystal's magnetic order, and no other was tried at the face.", "Its f electrons can settle in other orbitals than the crystal's, which isn't checked directly. In our tests that moved a metal's surface energy by about 0.1 J/m², and made an oxide's far too high.", "The surface stress is rough: in our test on one face of a metal, it went from 0.8 to 1.9 N/m with the mesh and the thickness.", "The moments are sizes, for each element's outermost atoms, however deep those lie. Each is within a sphere whose radius is about 0.4 of its atom's shortest bond, so a change in that bond at the face changes the value by that alone.", "The cut breaks 24.5 Yb–Ru (3.12 Å), 18.3 Yb–B (3.17 Å), 12.2 Ru–B (2.17 Å) and 12.2 Ru–Ru (2.74 Å) bonds per nm², for the two new faces together.", "The slab's two sides differ, so its energy and stress are their means, and any pair of numbers is in the order of the terminations.", "The slab is bare and stoichiometric. A learned potential (PET-OMat) chose its cut and starting positions, from which r²SCAN relaxed it, with its middle held. A reconstruction may have been missed, and no other thickness was tried.", "The values leave out spin–orbit coupling.", "The remaining notes are on the crystal's structure and ground state.", "r²SCAN binds trivalent Yb too weakly, by about 0.6 eV for each Yb atom beyond its usual error, and divalent YbCl₂ by 0.4, in our tests against measurement. It also puts Yb's filled 4f levels too high, which narrows the gap of a compound of divalent Yb or closes it.", "r²SCAN can give a metal moments that are too large, or that the real one lacks, and can choose the wrong order."], "caution": "Some of these results are doubtful; see the notes after them.", "structure": {"cell": {"a": 5.487, "c": 2.98}, "sites": [["Yb", "1a", 0, 0, 0], ["Ru", "3g", 0.5, 0, 0.5], ["B", "2c", "1/3", "2/3", 0]], "relaxed_in": "r²SCAN", "starting_structure": "a measured one from the Crystallography Open Database", "slab": {"atoms": 18, "thickness_A": 14.3, "surface_cell": {"a": 2.98, "b": 5.49, "gamma": 90.0}}}, "values": {"mean_surface_energy_J_per_m2": 2.25, "work_function_eV": [5.26, 3.77], "mean_tensile_surface_stress_averaged_over_directions_N_per_m": 0.2, "outer_atoms_move_out_from_slab_middle_A": [{"B": -0.49}, {"Yb": -0.34, "Ru": 0.04}], "moment_within_spheres_of_topmost_atoms_μB": [{"Yb": 0.44}, {"Yb": 0.33}], "their_moment_within_spheres_in_the_crystal_μB": [{"Yb": 0.42}, {"Yb": 0.42}]}, "ground_state": {"method": "r²SCAN", "program": "dft", "energy_above_hull_meV_per_atom": 0, "magnetic_order": "ferromagnetic", "kind_of_order_is_decided_in_this_method": false}, "notes_on_the_results": {"notes": ["Those differ slightly, which adds to the error of any difference between the runs, and can by itself fail a check.", "The remaining notes are on the crystal's structure and ground state.", "The magnetic order is undecided, since the lowest states are too close to rank with confidence.", "Spin–orbit coupling takes the ground state's density of states at the Fermi level from 0.98 to 1.40 per eV per atom. So large a change may come from a sharp peak, and is then unreliable."]}, "run_times": {"this_property": ["The learned potential PET-OMat, first guess at the structure, which DFT may not use (6 atoms): 12 s on 4 vCPUs (AMD EPYC).", "The learned potential PET-OMat, screening and relaxations of candidate slabs, 3 runs (at most 96 atoms): from 35 s (1 face) to 5.0 min (10 faces) on 16 vCPUs (AMD EPYC), summing to 6.8 min.", "r²SCAN relaxation in a fixed cell, 2 runs (spin-polarised, cell with vacuum): 62 s (18 atoms, 91 k-points, 5 steps) and 2.1 min (24 atoms, 52 k-points, 7 steps) on 16 vCPUs (AMD EPYC).", "r²SCAN single point, 3 runs (spin-polarised, cell with vacuum): from 84 s (18 atoms, 190 k-points) to 2.8 min (24 atoms, 114 k-points) on 16 vCPUs (AMD EPYC), summing to 5.8 min.", "r²SCAN single point, 3 runs (6 atoms, spin-polarised): from 2.1 min (2,200 k-points) to 13 min (2,660 k-points) on 4 vCPUs (AMD EPYC), summing to 24 min.", "r²SCAN single point, 2 runs (spin-polarised): 3.4 min (12 atoms, 1,320 k-points) and 11 min (24 atoms, 100 k-points, cell with vacuum) on 16 vCPUs (AMD EPYC).", "r²SCAN single point (48 atoms, 60 k-points, spin-polarised, cell with vacuum): 98 min on 32 vCPUs (Intel Xeon).", "r²SCAN relaxation in a fixed cell, with its SCF unconverged, 3 runs (spin-polarised, cell with vacuum): from 4.4 min (24 atoms, 49 k-points) to 31 min (48 atoms, 28 k-points) on 16 vCPUs (AMD EPYC), summing to 46 min.", "r²SCAN relaxation in a fixed cell, 2 runs (24 atoms, spin-polarised, cell with vacuum): 15 min (49 k-points, 4 steps) and 65 min (52 k-points, 5 steps) on 16 vCPUs (AMD EPYC).", "r²SCAN relaxation in a fixed cell (48 atoms, 28 k-points, spin-polarised, cell with vacuum, 7 steps): 3.1 h on 32 vCPUs (AMD EPYC).", "r²SCAN single point, with its SCF unconverged (48 atoms, 60 k-points, spin-polarised, cell with vacuum): 1.9 h on 16 vCPUs (AMD EPYC).", "Together these used 226 vCPU-hours.", "These runs were for 5 cuts of its faces together."]}}